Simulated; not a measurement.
{"formula": "Ir4AgB3", "space_group": "Pmmm", "property": "Mössbauer parameters", "of": {"nucleus": "193Ir"}, "method": {"name": "r²SCAN", "program": "dft", "known_error": "These runs use's own PAW data, which differ from the ground state's."}, "notes": ["Spin–orbit coupling is left out, which can move the gradients at and beside Ir. In our tests it moved some heavy elements' by next to nothing, and Bi's in Bi₂Se₃ by over half.", "Where the asymmetry is near 1, the signs and Vzz's axis say little."], "caution": "Some of these results are doubtful; see the notes after them.", "values": {"sites": {"Ir1": {"isomer_shift_mm_per_s": -0.32, "quadrupole_splitting_mm_per_s": -0.6, "Vzz_1e21_V_per_m2": -3.75, "asymmetry": 0.46, "Vzz_axis": "along a"}, "Ir2": {"isomer_shift_mm_per_s": -0.53, "quadrupole_splitting_mm_per_s": -2.74, "Vzz_1e21_V_per_m2": -15.6, "asymmetry": 0.95, "Vzz_axis": "along a"}, "Ir3": {"isomer_shift_mm_per_s": -0.64, "quadrupole_splitting_mm_per_s": 0.5, "Vzz_1e21_V_per_m2": 2.91, "asymmetry": 0.82, "Vzz_axis": "along a"}, "Ir4": {"isomer_shift_mm_per_s": -0.51, "quadrupole_splitting_mm_per_s": 2.84, "Vzz_1e21_V_per_m2": 17.4, "asymmetry": 0.6, "Vzz_axis": "along c"}}, "mean_isomer_shift_mm_per_s": -0.5}, "structure": {"cell": {"a": 2.805, "b": 2.831, "c": 24.072}, "sites": [["Ir", "2q", 0, 0, 0.3049], ["Ir", "2r", 0, 0.5, 0.4096], ["Ir", "2s", 0.5, 0, 0.1983], ["Ir", "2t", 0.5, 0.5, 0.091], ["Ag", "1a", 0, 0, 0], ["Ag", "1d", 0.5, 0, 0.5], ["B", "2q", 0, 0, 0.1251], ["B", "2r", 0, 0.5, 0.2399], ["B", "2s", 0.5, 0, 0.3732]], "relaxed_in": "r²SCAN", "starting_structure": "a calculated one, made by putting other elements into a structure from the Materials Project or the Crystallography Open Database and relaxing it with the learned potential PET-OMat"}, "ground_state": {"method": "r²SCAN", "program": "dft", "energy_above_hull_meV_per_atom": 30, "magnetic_order": "none"}, "notes_on_the_results": {"notes": ["The parameters are for atoms at rest. Velocities are for the γ ray of 73 keV. The splitting has the sign of eQVzz, for the ground level's tabulated quadrupole moment Q of +751 mb (Stone, IAEA, INDC(NDS)-0833, 2021). A site's number counts its element's sites in the structure's order.", "At Ir1, a coarser mesh of k-points changes the quadrupole splitting by 0.03 mm/s.", "At Ir2, a coarser mesh of k-points changes the quadrupole splitting by 0.14 mm/s.", "At Ir3, a coarser mesh of k-points changes the quadrupole splitting by 0.05 mm/s.", "By Löwdin's projections in the DFT code, Ir1's d orbitals hold 7.84 electrons, and dxy + dx²−y² − (dxz + dyz)/2 − dz² is −0.11, with z along the axis of Vzz; Ir2's d orbitals hold 7.92 electrons, and dxy + dx²−y² − (dxz + dyz)/2 − dz² is +0.12, with z along the axis of Vzz; Ir4's d orbitals hold 7.91 electrons, and dxy + dx²−y² − (dxz + dyz)/2 − dz² is −0.31, with z along the axis of Vzz. These counts move charge from anions to cations, so they compare only between sites with like neighbours, and to about 0.03 electron. A positive imbalance makes Vzz more positive, but uneven p orbitals, which aren't counted, often outweigh it.", "The isomer shift is against Ir metal, from the density at the nucleus by a straight line that is fitted to the measured shifts of 7 sites. So few sites make the known error itself unsure, and five of them are complex ions, which we calculated in salts of our own choice."]}, "run_times": {"this_property": ["r²SCAN single point with electric field gradients (16 atoms, 952 k-points): 2.1 min on 4 vCPUs (Intel Xeon).", "r²SCAN single point with electric field gradients on a coarser k-mesh as a check (16 atoms, 540 k-points): 80 s on 4 vCPUs (Intel Xeon).", "r²SCAN single point (16 atoms, 540 k-points): 18 s on 16 vCPUs (AMD EPYC).", "Together these used 19 vCPU-minutes."]}}